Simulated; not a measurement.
{"series": "Adatoms on Cu(110) under 1.5% of biaxial tension", "what_changes": "the adatom", "about": "These values are gathered from the members' own records, and the series may have further members that aren't given here. A pair of members is compared in the methods that have both. The methods disagree on it if two put it in opposite orders, each by more than any stated margin, and it's otherwise too close to tell if one is within that margin. Signs are counted likewise. A percentage is null where the mean size is within the margin. Agreement between methods doesn't show that they're right.", "quantities": [{"quantity": "barrier for hopping, in the easiest direction, in eV", "methods_and_checks": ["Plane-wave PAW in the DFT code. Sites and paths were searched on a learned potential that was corrected to each member's first method, and were converged in every semilocal one, while any hybrid's values are single points. A barrier for hopping is the highest saddle on the lowest route that was found from the adatom's lowest site to a copy of it, less that site's energy. On flat faces, mostly of metals, r²SCAN+rVV10's barriers have a median error of 26% against 87 measurements, which misses our mark of 20%. No strained, capped, alloyed or partly covered metal was among them."], "members": [{"member": "Al", "r²SCAN+rVV10": 0.197, "PBEsol": 0.203, "RPBE": 0.191}, {"member": "Ti", "note": "Its own record lists a doubt, and the adatom is only metastable on the surface. A rearranged structure has an adsorption energy of -4.31 eV in r²SCAN+rVV10.", "r²SCAN+rVV10": 0.213, "PBEsol": 0.127, "RPBE": 0.174}, {"member": "Mn", "note": "Its own record lists a doubt, and the adatom is only metastable on the surface.", "r²SCAN+rVV10": 0.128, "PBEsol": 0.152, "RPBE": 0.13}, {"member": "Co", "note": "Its own record lists a doubt, and the adatom is only metastable on the surface.", "r²SCAN+rVV10": 0.345, "PBEsol": 0.344, "RPBE": 0.304}, {"member": "Ni", "note": "Its own record lists a doubt, and the adatom is only metastable on the surface. A rearranged structure has an adsorption energy of -4.00 eV in r²SCAN+rVV10.", "r²SCAN+rVV10": 0.308, "PBEsol": 0.358, "RPBE": 0.3}, {"member": "Cu", "r²SCAN+rVV10": 0.294, "PBEsol": 0.305, "RPBE": 0.254}, {"member": "Mo", "note": "Its own record lists a doubt, and the adatom is only metastable on the surface. A rearranged structure has an adsorption energy of -3.51 eV in r²SCAN+rVV10.", "r²SCAN+rVV10": 0.15, "PBEsol": 0.185, "RPBE": 0.153}, {"member": "Ru", "note": "Its own record lists a doubt, and the adatom is only metastable on the surface. A rearranged structure has an adsorption energy of -4.68 eV in r²SCAN+rVV10.", "r²SCAN+rVV10": 0.473, "PBEsol": 0.43, "RPBE": 0.391}, {"member": "Ag", "r²SCAN+rVV10": 0.272, "PBEsol": 0.287, "RPBE": 0.226}, {"member": "Ir", "note": "Its own record lists a doubt, and the adatom is only metastable on the surface. A rearranged structure has an adsorption energy of -6.25 eV in r²SCAN+rVV10.", "r²SCAN+rVV10": 0.536, "PBEsol": 0.542, "RPBE": 0.481}, {"member": "Pt", "r²SCAN+rVV10": 0.503, "PBEsol": 0.51, "RPBE": 0.446}, {"member": "Au", "r²SCAN+rVV10": 0.396, "PBEsol": 0.403, "RPBE": 0.326}], "agreement": {"margin": 0.02, "all methods": {"on_each_member's_sign": {"agree": 12, "disagree": 0}, "on_each_pair's_order": {"agree": 59, "disagree": 2, "too_close_to_tell": 5}}, "PBEsol against r²SCAN+rVV10": {"on_each_member's_sign": {"agree": 12, "disagree": 0}, "on_each_pair's_order": {"agree": 59, "disagree": 2, "too_close_to_tell": 5}, "mean_difference": 0.00258, "mean_absolute_difference_as_percent_of_the_mean_size": 7.6, "mean_absolute_difference_in_changes_between_members_as_percent_of_their_mean_size": 22.6}, "RPBE against r²SCAN+rVV10": {"on_each_member's_sign": {"agree": 12, "disagree": 0}, "on_each_pair's_order": {"agree": 63, "disagree": 0, "too_close_to_tell": 3}, "mean_difference": -0.0366, "mean_absolute_difference_as_percent_of_the_mean_size": 11.8, "mean_absolute_difference_in_changes_between_members_as_percent_of_their_mean_size": 20.4}}}, {"quantity": "barrier for hopping, in any other direction, in eV", "methods_and_checks": ["Plane-wave PAW in the DFT code. Sites and paths were searched on a learned potential that was corrected to each member's first method, and were converged in every semilocal one, while any hybrid's values are single points. A barrier for hopping is the highest saddle on the lowest route that was found from the adatom's lowest site to a copy of it, less that site's energy. On flat faces, mostly of metals, r²SCAN+rVV10's barriers have a median error of 26% against 87 measurements, which misses our mark of 20%. No strained, capped, alloyed or partly covered metal was among them."], "members": [{"member": "Al", "r²SCAN+rVV10": 1.133, "PBEsol": 1.139, "RPBE": 0.971}, {"member": "Ti", "note": "Its own record lists a doubt, and the adatom is only metastable on the surface. A rearranged structure has an adsorption energy of -4.31 eV in r²SCAN+rVV10.", "r²SCAN+rVV10": 1.492, "PBEsol": 1.627, "RPBE": 1.429}, {"member": "Mn", "note": "Its own record lists a doubt, and the adatom is only metastable on the surface.", "r²SCAN+rVV10": 1.088, "PBEsol": 1.254, "RPBE": 0.998}, {"member": "Co", "note": "Its own record lists a doubt, and the adatom is only metastable on the surface.", "r²SCAN+rVV10": 1.47, "PBEsol": 1.66, "RPBE": 1.277}, {"member": "Ni", "note": "Its own record lists a doubt, and the adatom is only metastable on the surface. A rearranged structure has an adsorption energy of -4.00 eV in r²SCAN+rVV10.", "r²SCAN+rVV10": 1.453, "PBEsol": 1.708, "RPBE": 1.392}, {"member": "Cu", "r²SCAN+rVV10": 1.327, "PBEsol": 1.326, "RPBE": 1.032}, {"member": "Mo", "note": "Its own record lists a doubt, and the adatom is only metastable on the surface. A rearranged structure has an adsorption energy of -3.51 eV in r²SCAN+rVV10.", "r²SCAN+rVV10": 1.282, "PBEsol": 1.635, "RPBE": 1.23}, {"member": "Ru", "note": "Its own record lists a doubt, and the adatom is only metastable on the surface. A rearranged structure has an adsorption energy of -4.68 eV in r²SCAN+rVV10.", "r²SCAN+rVV10": 1.854, "PBEsol": 2.065, "RPBE": 1.69}, {"member": "Ag", "r²SCAN+rVV10": 1.054, "PBEsol": 1.075, "RPBE": 0.762}, {"member": "Ta", "note": "Its own record lists a doubt, and the adatom is only metastable on the surface. A rearranged structure has an adsorption energy of -6.26 eV in r²SCAN+rVV10.", "r²SCAN+rVV10": 2.179, "PBEsol": 2.195, "RPBE": 1.88}, {"member": "W", "note": "Its own record lists a doubt, and the adatom is only metastable on the surface. A rearranged structure has an adsorption energy of -5.00 eV in r²SCAN+rVV10.", "r²SCAN+rVV10": 1.738, "PBEsol": 2.136, "RPBE": 1.62}, {"member": "Ir", "note": "Its own record lists a doubt, and the adatom is only metastable on the surface. A rearranged structure has an adsorption energy of -6.25 eV in r²SCAN+rVV10.", "r²SCAN+rVV10": 2.349, "PBEsol": 2.361, "RPBE": 1.978}, {"member": "Pt", "r²SCAN+rVV10": 2.051, "PBEsol": 2.054, "RPBE": 1.683}, {"member": "Au", "r²SCAN+rVV10": 1.19, "PBEsol": 1.214, "RPBE": 0.821}], "agreement": {"margin": 0.02, "all methods": {"on_each_member's_sign": {"agree": 14, "disagree": 0}, "on_each_pair's_order": {"agree": 80, "disagree": 8, "too_close_to_tell": 3}}, "PBEsol against r²SCAN+rVV10": {"on_each_member's_sign": {"agree": 14, "disagree": 0}, "on_each_pair's_order": {"agree": 81, "disagree": 7, "too_close_to_tell": 3}, "mean_difference": 0.128, "mean_absolute_difference_as_percent_of_the_mean_size": 8.3, "mean_absolute_difference_in_changes_between_members_as_percent_of_their_mean_size": 31.6}, "RPBE against r²SCAN+rVV10": {"on_each_member's_sign": {"agree": 14, "disagree": 0}, "on_each_pair's_order": {"agree": 85, "disagree": 4, "too_close_to_tell": 2}, "mean_difference": -0.207, "mean_absolute_difference_as_percent_of_the_mean_size": 13.4, "mean_absolute_difference_in_changes_between_members_as_percent_of_their_mean_size": 29.3}}}, {"quantity": "barrier for exchange with a surface atom, in eV", "methods_and_checks": ["Plane-wave PAW in the DFT code. Sites and paths were searched on a learned potential that was corrected to each member's first method, and were converged in every semilocal one, while any hybrid's values are single points. In an exchange the adatom takes a surface atom's place, and that atom becomes the adatom. On flat faces, mostly of metals, r²SCAN+rVV10's barriers have a median error of 26% against 87 measurements, which misses our mark of 20%. No strained, capped, alloyed or partly covered metal was among them."], "members": [{"member": "Al", "r²SCAN+rVV10": 0.222, "PBEsol": 0.222, "RPBE": 0.174}, {"member": "Ti", "note": "Its own record lists a doubt, and the adatom is only metastable on the surface. A rearranged structure has an adsorption energy of -4.31 eV in r²SCAN+rVV10.", "r²SCAN+rVV10": 0.315, "PBEsol": 0.171, "RPBE": 0.19}, {"member": "Mn", "note": "Its own record lists a doubt, and the adatom is only metastable on the surface.", "r²SCAN+rVV10": 0.255, "PBEsol": 0.257, "RPBE": 0.198}, {"member": "Co", "note": "Its own record lists a doubt, and the adatom is only metastable on the surface.", "r²SCAN+rVV10": 0.373, "PBEsol": 0.389, "RPBE": 0.317}, {"member": "Ni", "note": "Its own record lists a doubt, and the adatom is only metastable on the surface. A rearranged structure has an adsorption energy of -4.00 eV in r²SCAN+rVV10.", "r²SCAN+rVV10": 0.373, "PBEsol": 0.387, "RPBE": 0.316}, {"member": "Cu", "r²SCAN+rVV10": 0.4, "PBEsol": 0.41, "RPBE": 0.339}, {"member": "Mo", "note": "Its own record lists a doubt, and the adatom is only metastable on the surface. A rearranged structure has an adsorption energy of -3.51 eV in r²SCAN+rVV10.", "r²SCAN+rVV10": 0.25, "PBEsol": 0.185, "RPBE": 0.177}, {"member": "Ru", "note": "Its own record lists a doubt, and the adatom is only metastable on the surface. A rearranged structure has an adsorption energy of -4.68 eV in r²SCAN+rVV10.", "r²SCAN+rVV10": 0.439, "PBEsol": 0.361, "RPBE": 0.33}, {"member": "Ag", "r²SCAN+rVV10": 0.476, "PBEsol": 0.484, "RPBE": 0.428}, {"member": "Ta", "note": "Its own record lists a doubt, and the adatom is only metastable on the surface. A rearranged structure has an adsorption energy of -6.26 eV in r²SCAN+rVV10.", "r²SCAN+rVV10": 0.148, "PBEsol": 0.069, "RPBE": 0.067}, {"member": "W", "note": "Its own record lists a doubt, and the adatom is only metastable on the surface. A rearranged structure has an adsorption energy of -5.00 eV in r²SCAN+rVV10.", "r²SCAN+rVV10": 0.125, "PBEsol": 0.12, "RPBE": 0.088}, {"member": "Ir", "note": "Its own record lists a doubt, and the adatom is only metastable on the surface. A rearranged structure has an adsorption energy of -6.25 eV in r²SCAN+rVV10.", "r²SCAN+rVV10": 0.314, "PBEsol": 0.321, "RPBE": 0.281}, {"member": "Pt", "r²SCAN+rVV10": 0.359, "PBEsol": 0.37, "RPBE": 0.328}, {"member": "Au", "r²SCAN+rVV10": 0.395, "PBEsol": 0.407, "RPBE": 0.36}], "agreement": {"margin": 0.02, "all methods": {"on_each_member's_sign": {"agree": 14, "disagree": 0}, "on_each_pair's_order": {"agree": 72, "disagree": 8, "too_close_to_tell": 11}}, "PBEsol against r²SCAN+rVV10": {"on_each_member's_sign": {"agree": 14, "disagree": 0}, "on_each_pair's_order": {"agree": 73, "disagree": 8, "too_close_to_tell": 10}, "mean_difference": -0.0208, "mean_absolute_difference_as_percent_of_the_mean_size": 10.1, "mean_absolute_difference_in_changes_between_members_as_percent_of_their_mean_size": 40.6}, "RPBE against r²SCAN+rVV10": {"on_each_member's_sign": {"agree": 14, "disagree": 0}, "on_each_pair's_order": {"agree": 74, "disagree": 2, "too_close_to_tell": 15}, "mean_difference": -0.0608, "mean_absolute_difference_as_percent_of_the_mean_size": 19.1, "mean_absolute_difference_in_changes_between_members_as_percent_of_their_mean_size": 25.2}}}, {"quantity": "adsorption energy, in eV", "methods_and_checks": ["Plane-wave PAW in the DFT code. Sites and paths were searched on a learned potential that was corrected to each member's first method, and were converged in every semilocal one, while any hybrid's values are single points. An adsorption energy is from the clean slab and the free atom, and is negative where the atom binds. Against 26 measured adsorption energies of metal atoms, nearly all on metals, r²SCAN+rVV10's median error is 26% (0.53 eV; always guessing the measured median gives 15%), and it binds too strongly in 21. That misses our mark of 10%."], "members": [{"member": "Al", "r²SCAN+rVV10": -4.088, "PBEsol": -4.162, "RPBE": -3.321}, {"member": "Ti", "note": "Its own record lists a doubt, and the adatom is only metastable on the surface. A rearranged structure has an adsorption energy of -4.31 eV in r²SCAN+rVV10.", "r²SCAN+rVV10": -4.036, "PBEsol": -4.674, "RPBE": -3.628}, {"member": "Mn", "note": "Its own record lists a doubt, and the adatom is only metastable on the surface.", "r²SCAN+rVV10": -3.149, "PBEsol": -3.427, "RPBE": -2.48}, {"member": "Co", "note": "Its own record lists a doubt, and the adatom is only metastable on the surface.", "r²SCAN+rVV10": -3.798, "PBEsol": -4.142, "RPBE": -2.993}, {"member": "Ni", "note": "Its own record lists a doubt, and the adatom is only metastable on the surface. A rearranged structure has an adsorption energy of -4.00 eV in r²SCAN+rVV10.", "r²SCAN+rVV10": -3.817, "PBEsol": -4.462, "RPBE": -3.273}, {"member": "Cu", "r²SCAN+rVV10": -3.76, "PBEsol": -3.714, "RPBE": -2.775}, {"member": "Mo", "note": "Its own record lists a doubt, and the adatom is only metastable on the surface. A rearranged structure has an adsorption energy of -3.51 eV in r²SCAN+rVV10.", "r²SCAN+rVV10": -3.094, "PBEsol": -3.708, "RPBE": -2.604}, {"member": "Ru", "note": "Its own record lists a doubt, and the adatom is only metastable on the surface. A rearranged structure has an adsorption energy of -4.68 eV in r²SCAN+rVV10.", "r²SCAN+rVV10": -4.442, "PBEsol": -5.096, "RPBE": -3.688}, {"member": "Ag", "r²SCAN+rVV10": -3.124, "PBEsol": -3.064, "RPBE": -2.111}, {"member": "Ta", "note": "Its own record lists a doubt, and the adatom is only metastable on the surface. A rearranged structure has an adsorption energy of -6.26 eV in r²SCAN+rVV10.", "r²SCAN+rVV10": -5.307, "PBEsol": -5.94, "RPBE": -4.465}, {"member": "W", "note": "Its own record lists a doubt, and the adatom is only metastable on the surface. A rearranged structure has an adsorption energy of -5.00 eV in r²SCAN+rVV10.", "r²SCAN+rVV10": -4.091, "PBEsol": -4.853, "RPBE": -3.536}, {"member": "Ir", "note": "Its own record lists a doubt, and the adatom is only metastable on the surface. A rearranged structure has an adsorption energy of -6.25 eV in r²SCAN+rVV10.", "r²SCAN+rVV10": -5.581, "PBEsol": -6.315, "RPBE": -4.781}, {"member": "Pt", "r²SCAN+rVV10": -5.84, "PBEsol": -6.038, "RPBE": -4.736}, {"member": "Au", "r²SCAN+rVV10": -4.065, "PBEsol": -3.955, "RPBE": -2.864}], "agreement": {"margin": 0.02, "all methods": {"on_each_member's_sign": {"agree": 14, "disagree": 0}, "on_each_pair's_order": {"agree": 78, "disagree": 9, "too_close_to_tell": 4}}, "PBEsol against r²SCAN+rVV10": {"on_each_member's_sign": {"agree": 14, "disagree": 0}, "on_each_pair's_order": {"agree": 79, "disagree": 8, "too_close_to_tell": 4}, "mean_difference": -0.383, "mean_absolute_difference_as_percent_of_the_mean_size": 9.9, "mean_absolute_difference_in_changes_between_members_as_percent_of_their_mean_size": 38.0}, "RPBE against r²SCAN+rVV10": {"on_each_member's_sign": {"agree": 14, "disagree": 0}, "on_each_pair's_order": {"agree": 81, "disagree": 8, "too_close_to_tell": 2}, "mean_difference": 0.781, "mean_absolute_difference_as_percent_of_the_mean_size": 18.8, "mean_absolute_difference_in_changes_between_members_as_percent_of_their_mean_size": 28.4}}}]}